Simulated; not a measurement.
{"formula": "Sr7Cu44As23", "space_group": "Fm-3m", "property": "optical response and colour of a metal", "method": {"name": "r²SCAN", "program": "dft", "known_error": "In our tests on 21 metals, its reflectance near 633 nm missed the measured one by 4 percentage points in the median, but by 19 to 28 in copper, TiN and AuAl₂, and in an earlier test by 38 in VN."}, "notes": ["The spectrum is that of independent particles, without local fields or spin–orbit coupling. The free electrons' damping isn't calculated, but taken as 0.1 eV. The transitions between bands are smeared by 0.1 eV, and their lifetimes, which would smooth peaks and dips, are left out.", "A reflectance is a flat surface's at normal incidence, and the colour is that of its mirror reflection in daylight. They and ε are means over polarisations. The film is free-standing and has that mean ε, and the sunlight is AM1.5G. The sphere is far smaller than the wavelength, and a value for a range is a mean over photon energy. The dip is the lowest clear local minimum from 390 to 750 nm, and its place is only rough.", "r²SCAN puts the filled d bands of Cu too high, so any transitions from them begin too low, in a true metal by some tenths of an eV.", "The lowest plasmon is taken as the first energy at which ε₁ rises through zero with an ε₂ under 2, or under 5 if that zero is sharp. The strongest peak of energy loss can lie far higher. Over 8 eV ε₁ often grazes zero, so the plasmon can be many eV wide, and another zero could have counted. Its energy hasn't been tested against measurement."], "structure": {"cell": {"a": 16.662}, "sites": [["Sr", "4a", 0, 0, 0], ["Sr", "24e", 0.245, 0, 0], ["Cu", "32f", 0.4109, 0.4109, 0.4109], ["Cu", "48h", 0, 0.1819, 0.1819], ["Cu", "96k", 0.1373, 0.1373, 0.2546], ["As", "4b", 0.5, 0.5, 0.5], ["As", "8c", 0.25, 0.25, 0.25], ["As", "32f", 0.1113, 0.1113, 0.1113], ["As", "48i", 0.5, 0.1724, 0.1724]], "relaxed_in": "r²SCAN", "starting_structure": "a measured one from the Crystallography Open Database"}, "values": {"unscreened_plasma_energy_of_free_electrons_eV": 1.59, "lowest_plasmon_eV": 15.76, "interband_onset_eV": null, "reflectance_percent": {"450 nm": 47, "550 nm": 44, "633 nm": 41, "650 nm": 40}, "permittivity_at_633_nm": {"ε1": 9.6, "ε2": 13}, "dip_in_reflectance": {"wavelength_nm": 690, "reflectance_percent": 38}, "interband_ε2": {"0.5 eV": 49, "0.75 eV": 27, "1 eV": 37, "1.25 eV": 21, "1.5 eV": 11, "2 eV": 13, "3 eV": 17, "5 eV": 7.7}, "colour_CIELAB": {"L*": 71, "a*": 0, "b*": -4, "C*": 4}, "sunlight_absorbed_by_an_opaque_piece_percent": 52, "daylight_through_a_10_nm_film_percent": 29, "absorption_of_a_small_sphere_in_water_um2_per_um3": {"400 to 700 nm": 12, "700 to 1350 nm": 7.4}, "mean_interband_ε2_from_800_to_2500_nm": 27}, "ground_state": {"method": "r²SCAN", "program": "dft", "energy_above_hull_meV_per_atom": 7, "magnetic_order": "none"}, "notes_on_the_results": {"notes": ["The mean ε₁ first rises through zero at 0.28 eV, but with an ε₂ of 87 that is too damped to count as a plasmon. The lowest zero that is sharp, or has little loss, is the plasmon at 15.76 eV.", "Up to 8 eV, the mean ε₂ of the transitions between bands has a local peak of 18 at 2.8 eV. It is already over 1 at 0.3 eV, the lowest energy that is looked at, so no onset is given. A clear window, in which it stays under 1 just above the plasmon, is looked for only where the plasmon lies under 5 eV.", "Between 0.5 and 5 eV, a small sphere of it in water absorbs with its most prominent peak at 1.44 eV, where its cross-section for each volume is 12 μm² per μm³ and ε is 0.82 + 12i. By 5 eV that cross-section has risen further, to 62. The sphere's plasmon needs ε₁ near −3.5 and a small ε₂."]}, "run_times": {"this_property": ["r²SCAN single point with independent-particle optics (74 atoms, 4×4×4 k-mesh, 1,007 bands, k·p interpolation between the k-points): 3.3 min on 16 vCPUs (AMD EPYC)."]}}